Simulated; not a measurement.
{"material": "amorphous Sn₀.₆La₀.₄O₁.₈ on 4H-SiC", "family": "amorphous insulators on GaN and silicon carbide", "design": {"channel": "4H-SiC", "host": "Sn", "guest": "La", "share": 0.4, "nitrogen": 0}, "what": "one cell of amorphous Sn₀.₆La₀.₄O₁.₈", "formula": "La14Sn21O63", "method": "Quenched from the melt with the learned potential PET-MAD, which also gave the vibrations, and relaxed with its cell in r²SCAN (our DFT code). The gap with vibrations is from one snapshot, so its difference from the gap at rest is noisy. A gap is at Γ. It passes over one filled level for every 20 anions, and up to as many empty ones that are spread over fewer than ten atoms. The optical permittivity is from r²SCAN in VASP.", "check_against_measurements": {"summary": "Barriers for holes were compared with 18 photoemission values from three groups, mostly of simple oxides on GaN. A change of insulator within one group's values was 0.63 eV off, against 1.03 eV for predicting no change, but among the metal oxides alone it was hardly better than predicting no change. Barriers for electrons failed the same check (1.6 eV off, no better than no change), and oxynitrides, the interface's own dipole and the other properties are unchecked.", "properties": {"barrier for holes": {"bar": "missed, with an error in a change of 0.63 eV, where 0.5 was allowed and predicting no change gives 1.03", "least_change_taken_as_resolved": "0.65 eV"}}, "failed": {"barrier for electrons": "an error in a change of 1.63 eV, against a bar of 0.50 and 1.60 for predicting no change"}}, "known_limit": "Against 12 measured cases on GaN and SiC, ten of this method's conduction edges were within about 0.8 eV, as often high as low. MgO's was about 3 eV too low, and that of an oxide of Al and Ti 1.5 eV too high. So a change in the barrier for electrons between insulators was no better than predicting none.", "caveats": ["By our own rule, a cell is partly crystallised if its cations' strongest Bragg peak is over half a perfect crystal's. Glassy ones have 0.15 to 0.4 of it, and some lie between.", "The hybrid's gaps of these glasses can miss those of real films by about 2 eV either way. Silica's is 9.9 eV against a measured 8.9 (Afanas'ev and Stesmans, 2000), and MgO's barriers on GaN are 2.3 eV for holes and 0.1 for electrons, against a measured 1.2 and 2.8 (Supardan and colleagues, 2019)."], "quench_ps": 14.4, "partly_crystallised": false, "density_g_cm3": 6.421, "optical_permittivity_zz": 4.085, "gap_ev": {"r2scan": 2.593, "hse06": 3.582, "dielectric_dependent_pbe0": 4.272, "dielectric_dependent_pbe0_with_vibrations": 4.04}, "cations": {"La": {"anions_around": 7.5, "median_bond_angstrom": 2.545}, "Sn": {"anions_around": 5.524, "median_bond_angstrom": 2.054}}, "largest_force_left_ev_angstrom": 0.046, "structure_from_learned_potential": {"lattice_angstrom": [[11.238, 0.0, 0.0], [0.0, 11.238, 0.0], [0.0, 0.0, 11.238]], "sites_fractional": [["O", 0.0238, 0.7135, 0.3479], ["La", 0.8575, 0.0728, 0.1174], ["Sn", 0.8826, 0.2299, 0.5074], ["La", 0.2165, 0.5669, 0.0065], ["O", 0.4104, 0.5981, 0.0869], ["O", 0.6942, 0.409, 0.9666], ["O", 0.0253, 0.6794, 0.0487], ["La", 0.4937, 0.4856, 0.7097], ["La", 0.5328, 0.0579, 0.1062], ["Sn", 0.9184, 0.5563, 0.3486], ["O", 0.6575, 0.3683, 0.7225], ["O", 0.1217, 0.2022, 0.2573], ["Sn", 0.5146, 0.4374, 0.3986], ["Sn", 0.6681, 0.2649, 0.8609], ["O", 0.8992, 0.1381, 0.3385], ["O", 0.4161, 0.5813, 0.3456], ["O", 0.9861, 0.03, 0.7765], ["O", 0.4602, 0.32, 0.2667], ["Sn", 0.3878, 0.9988, 0.3809], ["O", 0.2412, 0.0559, 0.4668], ["Sn", 0.4953, 0.0112, 0.7137], ["La", 0.2098, 0.5803, 0.4141], ["O", 0.3393, 0.0995, 0.2351], ["O", 0.9509, 0.5481, 0.7878], ["O", 0.7849, 0.8813, 0.8263], ["Sn", 0.0778, 0.6116, 0.6719], ["O", 0.0024, 0.548, 0.5169], ["O", 0.4063, 0.1665, 0.7224], ["O", 0.9987, 0.7791, 0.6822], ["Sn", 0.8097, 0.0408, 0.7568], ["O", 0.7016, 0.9389, 0.0962], ["O", 0.5241, 0.2294, 0.9624], ["Sn", 0.3666, 0.8794, 0.9315], ["O", 0.5868, 0.7351, 0.2517], ["O", 0.3458, 0.0749, 0.966], ["O", 0.6881, 0.19, 0.1627], ["La", 0.9848, 0.8092, 0.885], ["O", 0.3313, 0.9137, 0.7334], ["O", 0.0555, 0.1788, 0.5251], ["O", 0.6635, 0.6297, 0.7439], ["O", 0.7237, 0.892, 0.4461], ["Sn", 0.6607, 0.0561, 0.4568], ["O", 0.6434, 0.4465, 0.2665], ["O", 0.242, 0.3511, 0.1164], ["O", 0.3891, 0.8238, 0.3733], ["La", 0.8575, 0.5312, 0.008], ["O", 0.2026, 0.4838, 0.632], ["O", 0.9957, 0.9251, 0.0586], ["La", 0.2507, 0.2881, 0.59], ["O", 0.8158, 0.1684, 0.8956], ["O", 0.532, 0.9378, 0.8902], ["Sn", 0.0554, 0.7931, 0.1854], ["O", 0.8051, 0.6673, 0.4515], ["O", 0.4373, 0.3653, 0.5403], ["O", 0.0289, 0.191, 0.0379], ["O", 0.4071, 0.8715, 0.1067], ["O", 0.4962, 0.0377, 0.532], ["O", 0.6995, 0.2291, 0.4331], ["La", 0.7997, 0.5071, 0.6323], ["O", 0.1219, 0.9483, 0.2579], ["O", 0.0481, 0.4328, 0.9908], ["O", 0.6192, 0.5238, 0.5139], ["O", 0.1988, 0.7384, 0.5775], ["O", 0.3806, 0.4098, 0.8921], ["Sn", 0.4062, 0.7238, 0.2157], ["Sn", 0.3248, 0.7317, 0.7053], ["Sn", 0.0728, 0.0744, 0.3771], ["Sn", 0.3564, 0.233, 0.8788], ["O", 0.6427, 0.1099, 0.7552], ["La", 0.1716, 0.0466, 0.0757], ["Sn", 0.6318, 0.7802, 0.8314], ["O", 0.429, 0.6467, 0.599], ["La", 0.5208, 0.4283, 0.0821], ["O", 0.2402, 0.371, 0.4], ["La", 0.0049, 0.2823, 0.8403], ["O", 0.5793, 0.8579, 0.6709], ["La", 0.1225, 0.9467, 0.641], ["O", 0.0594, 0.4853, 0.2593], ["O", 0.1935, 0.6619, 0.8112], ["Sn", 0.7285, 0.7726, 0.1561], ["O", 0.5546, 0.0272, 0.315], ["O", 0.8754, 0.3518, 0.151], ["O", 0.8255, 0.6171, 0.1991], ["O", 0.4354, 0.7232, 0.8541], ["O", 0.1934, 0.8718, 0.9451], ["O", 0.8558, 0.3909, 0.4056], ["Sn", 0.7536, 0.309, 0.2744], ["O", 0.7151, 0.7069, 0.9872], ["O", 0.8728, 0.8554, 0.2422], ["O", 0.8021, 0.0783, 0.5788], ["Sn", 0.2921, 0.2717, 0.2679], ["Sn", 0.8861, 0.8223, 0.4205], ["La", 0.5799, 0.7286, 0.4789], ["O", 0.221, 0.7022, 0.1995], ["O", 0.1931, 0.2371, 0.8065], ["O", 0.8938, 0.3127, 0.6615], ["O", 0.9998, 0.9406, 0.4774], ["Sn", 0.0548, 0.34, 0.1464]]}, "structure_after_r2scan": {"lattice_angstrom": [[11.583, 0.142, -0.274], [0.142, 10.991, -0.074], [-0.274, -0.074, 11.07]], "sites_fractional": [["O", 0.0293, 0.7077, 0.3612], ["La", 0.859, 0.0724, 0.114], ["Sn", 0.8885, 0.2204, 0.502], ["La", 0.2084, 0.5641, 0.0058], ["O", 0.3999, 0.5895, 0.0908], ["O", 0.6815, 0.4151, 0.9705], ["O", 0.0213, 0.6815, 0.0488], ["La", 0.5028, 0.4983, 0.7192], ["La", 0.5336, 0.0515, 0.1039], ["Sn", 0.9254, 0.5498, 0.3508], ["O", 0.6574, 0.3653, 0.7216], ["O", 0.127, 0.2046, 0.2609], ["Sn", 0.5118, 0.4384, 0.4015], ["Sn", 0.6644, 0.2643, 0.8652], ["O", 0.9111, 0.1358, 0.3345], ["O", 0.4177, 0.5885, 0.3484], ["O", 0.9846, 0.0382, 0.7737], ["O", 0.4539, 0.3205, 0.2684], ["Sn", 0.3912, 0.0069, 0.3829], ["O", 0.2539, 0.0737, 0.4708], ["Sn", 0.501, 0.0026, 0.7127], ["La", 0.2157, 0.5994, 0.4097], ["O", 0.3405, 0.1019, 0.2325], ["O", 0.9406, 0.5471, 0.7771], ["O", 0.7996, 0.8934, 0.8467], ["Sn", 0.0558, 0.6181, 0.662], ["O", 0.023, 0.5196, 0.5134], ["O", 0.4068, 0.1598, 0.7141], ["O", 0.9502, 0.7721, 0.64], ["Sn", 0.8112, 0.0465, 0.7564], ["O", 0.7045, 0.9393, 0.1087], ["O", 0.5228, 0.2253, 0.9562], ["Sn", 0.3584, 0.875, 0.9139], ["O", 0.5828, 0.7402, 0.2476], ["O", 0.3496, 0.0716, 0.9638], ["O", 0.6854, 0.1915, 0.1535], ["La", 0.9979, 0.8161, 0.8796], ["O", 0.3477, 0.9056, 0.7241], ["O", 0.0633, 0.1877, 0.5298], ["O", 0.6698, 0.6267, 0.7618], ["O", 0.7339, 0.8829, 0.4414], ["Sn", 0.6654, 0.0492, 0.453], ["O", 0.635, 0.4446, 0.2715], ["O", 0.2329, 0.3494, 0.1097], ["O", 0.3892, 0.8289, 0.3701], ["La", 0.8523, 0.5323, 0.0005], ["O", 0.2288, 0.526, 0.643], ["O", 0.0046, 0.9242, 0.0638], ["La", 0.2562, 0.3069, 0.5888], ["O", 0.8176, 0.1755, 0.8968], ["O", 0.5305, 0.915, 0.8935], ["Sn", 0.048, 0.7919, 0.1974], ["O", 0.8163, 0.6549, 0.4527], ["O", 0.44, 0.3708, 0.5454], ["O", 0.0331, 0.1817, 0.0356], ["O", 0.384, 0.8699, 0.0964], ["O", 0.5092, 0.0278, 0.531], ["O", 0.708, 0.2217, 0.4243], ["La", 0.7939, 0.4992, 0.6279], ["O", 0.1328, 0.9431, 0.2657], ["O", 0.0383, 0.4277, 0.9846], ["O", 0.6135, 0.5302, 0.5198], ["O", 0.1758, 0.7606, 0.5841], ["O", 0.3705, 0.4054, 0.8803], ["Sn", 0.4029, 0.7255, 0.2124], ["Sn", 0.296, 0.7005, 0.7023], ["Sn", 0.082, 0.075, 0.3799], ["Sn", 0.3549, 0.2258, 0.8706], ["O", 0.6429, 0.1035, 0.7619], ["La", 0.18, 0.0391, 0.0784], ["Sn", 0.6588, 0.7883, 0.8412], ["O", 0.4303, 0.6651, 0.6055], ["La", 0.5162, 0.4232, 0.0832], ["O", 0.2463, 0.385, 0.3986], ["La", 0.0076, 0.2707, 0.8346], ["O", 0.6091, 0.8606, 0.6762], ["La", 0.1457, 0.9825, 0.6582], ["O", 0.0576, 0.4834, 0.2545], ["O", 0.1482, 0.6735, 0.8132], ["Sn", 0.734, 0.7723, 0.1767], ["O", 0.5511, 0.0266, 0.3135], ["O", 0.8741, 0.3414, 0.1468], ["O", 0.8253, 0.6083, 0.2005], ["O", 0.377, 0.696, 0.8661], ["O", 0.1852, 0.9064, 0.8968], ["O", 0.8564, 0.3868, 0.4044], ["Sn", 0.753, 0.3117, 0.2683], ["O", 0.7203, 0.7111, 0.9996], ["O", 0.8817, 0.8512, 0.258], ["O", 0.8047, 0.0722, 0.5777], ["Sn", 0.2899, 0.2776, 0.2657], ["Sn", 0.9025, 0.8161, 0.4594], ["La", 0.5762, 0.7361, 0.481], ["O", 0.2177, 0.701, 0.201], ["O", 0.193, 0.2193, 0.7877], ["O", 0.8858, 0.3026, 0.6602], ["O", 0.0159, 0.9498, 0.4879], ["Sn", 0.05, 0.3358, 0.1434]]}, "run_times": ["r²SCAN and HSE06 on the channel's crystal in our DFT code (8 atoms): 8 s on 16 vCPUs (Intel Xeon).", "melt, quench and vibrations of the glass with PET-MAD, 6 runs (98 atoms): 1,470 to 5,160 s each on 4 vCPUs (AMD EPYC).", "r²SCAN relaxation of the glass in our DFT code, 6 runs (98 atoms): 181 to 805 s each on 16 vCPUs (AMD EPYC, Intel Xeon).", "levels of the glass in our DFT code, once with HSE06 and twice with dielectric-dependent PBE0, 6 runs (98 atoms): 335 to 535 s each on 16 vCPUs (AMD EPYC, Intel Xeon).", "melt and quench of the insulator on the channel with PET-MAD, 10 runs (278 atoms): 742 to 1,832 s each on 16 vCPUs (AMD EPYC, Intel Xeon).", "r²SCAN relaxation of the stack in our DFT code, 10 runs (374 atoms): 256 to 537 s each on 16 vCPUs (Intel Xeon)."]}